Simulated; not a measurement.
{"formula": "ThNi2P2", "space_group": "P4/nmm", "property": "relaxed structure and formation energy", "method": {"name": "r²SCAN", "program": "our DFT code", "known_error": "On compounds other than oxides and halides in our tests, it missed measured formation enthalpies by 0.06 eV per atom and volumes by 1.6% on average. Its competing phases and elements may have used any of our builds. Put on one zero, their energies agreed within 0.13 meV per atom in nine of ten, but about one magnetic run in fifty ended in another state."}, "notes": ["A learned potential took the relaxation's first steps, and DFT finished it. No distortion of lower symmetry was looked for, except any that an order of spins or orbitals brings, so the crystal may be unstable against one.", "The values with spin–orbit coupling rest on a further run, with no atom moved. All the others leave it out. In our tests on ThN and ThTe, the coupling raised the formation energy by 0.01 eV per atom in our DFT code, but by 0.06 and 0.03 in VASP.", "The hull is built from a list of measured and predicted phases of these elements, in the same method. Most of those were relaxed by a learned potential and then loosely by DFT, which in a few left the potential's cell as it was.", "In our tests the cohesive energies of 22 transition metals missed by 0.4 eV per atom on average, and a compound carries its elements' errors in proportion.", "In our tests the cohesive energies of Th to Cm missed by up to 1 eV per atom.", "The states at the Fermi level are averaged over about 0.1 eV.", "A label such as Ni1 counts that element's sites, in the structure's order.", "The formation energy is relative to fcc Th, ferromagnetic fcc Ni and black P (measured enthalpies usually start from red P or else from white P, which lies higher).", "A real form can lie above another if it is made at high pressure or temperature. DFT can also misrank two forms, as r²SCAN puts rutile above anatase, and hcp Co above bcc.", "Thorium has no stable isotope, so this crystal is radioactive."], "structure": {"origin_choice": 2, "cell": {"a": 4.107, "c": 8.958}, "sites": [["Th", "2c", 0.25, 0.25, 0.2467], ["Ni", "2a", 0.75, 0.25, 0], ["Ni", "2c", 0.25, 0.25, 0.6105], ["P", "2b", 0.75, 0.25, 0.5], ["P", "2c", 0.25, 0.25, 0.8725]], "relaxed_in": "r²SCAN", "before_relaxation": {"source": "a calculated one from the Materials Project", "space_group": "P4/nmm", "origin_choice": 2, "cell": {"a": 4.078, "c": 8.93}, "sites": [["Th", "2c", 0.25, 0.25, 0.2466], ["Ni", "2a", 0.75, 0.25, 0], ["Ni", "2c", 0.25, 0.25, 0.6114], ["P", "2b", 0.75, 0.25, 0.5], ["P", "2c", 0.25, 0.25, 0.8729]]}}, "values": {"formation_energy_eV_per_atom": -1.075, "energy_above_hull_meV_per_atom": 44, "cohesive_energy_eV_per_atom": 5.48, "band_gap_eV": 0.0, "states_at_fermi_level_per_eV_per_atom": 0.43, "unenhanced_sommerfeld_coefficient_mJ_per_K2_per_mol_of_atoms": 1.02, "density_g_per_cm3": 9.04, "volume_Å3_per_atom": 15.11, "magnetic_order": "none", "formation_energy_with_spin_orbit_eV_per_atom": -1.072, "band_gap_with_spin_orbit_eV": 0.0, "states_at_fermi_level_with_spin_orbit_per_eV_per_atom": 0.43, "dimensions_of_bonding": 3, "is_polar": false, "nearest_neighbours_Å": {"Ni–P": 2.28, "Th–Ni": 3.02}, "neighbours": {"Th": "9 Ni (4 at 3.02, 4 at 3.17 and 1 at 3.26 Å) and 9 P (4 at 3.06, 4 at 3.09 and 1 at 3.35 Å)", "Ni1": "4 P at 2.35 Å, 4 Ni at 2.90 Å and 4 Th at 3.02 Å [NiP₄ tetrahedron, angles 104 to 122°]", "Ni2": "5 P (4 at 2.28 and 1 at 2.35 Å) and 5 Th (4 at 3.17 and 1 at 3.26 Å) [distorted NiP₅ square pyramid]", "P1": "4 Ni at 2.28 Å and 4 Th at 3.06 Å", "P2": "5 Ni at 2.35 Å and 5 Th (4 at 3.09 and 1 at 3.35 Å)"}, "lowest_mixture_of_other_formulas": [{"formula": "ThNi5P3", "space_group": "Cmcm", "share_of_atoms": 0.72, "formation_energy_eV_per_atom": -0.843, "structure_is_from": "Alexandria"}, {"formula": "Th3P4", "space_group": "I-43d", "share_of_atoms": 0.28, "formation_energy_eV_per_atom": -1.63, "structure_is_from": "the Materials Project"}], "energy_above_that_mixture_meV_per_atom": -12}, "notes_on_the_results": {"notes": ["Through its 9 P, Th shares faces with 4 Th and 9 Ni, edges with 8 Th, and corners with 4 Th and 13 Ni. Through its 4 P, Ni1 shares faces with 4 Th, edges with 4 Ni, and corners with 8 Th and 8 Ni (Ni–P–Ni 119 to 122°). Through its 5 P, Ni2 shares faces with 5 Th, edges with 4 Ni, and corners with 5 Th and 8 Ni (Ni–P–Ni 119 to 129°).", "The crystal lies 44 meV per atom above another structure of this formula, one from the Materials Project in space group Pnma. That structure has a formation energy of −1.119 eV per atom and 15.8 Å³ per atom, and is listed with 20 atoms in its primitive cell. On its own mesh of k-points, that structure's gap is zero in r²SCAN. The Materials Project or the COD lists a sample in that space group.", "The relaxed crystal is itself among the listed phases, one from the Materials Project, and the Materials Project or the COD lists a sample in its space group.", "No lower state came from starting with parallel or opposed spins. The first, coarse run had moments, which died in the relaxation."]}, "run_times": {"relaxation_and_ground_state": ["Our DFT code, r²SCAN single point, 10 runs: from 8 s (10 atoms, 200 k-points, light settings) to 35 s (20 atoms, 100 k-points, spin-polarised, light settings) on 4 vCPUs (AMD EPYC), summing to 3.0 min.", "Our DFT code, r²SCAN single point, 2 runs (20 atoms, 108 k-points, spin-polarised, light settings): 15 to 18 s each on 16 vCPUs (AMD EPYC).", "Our DFT code, r²SCAN relaxation, 2 runs (10 atoms, 256 k-points, spin-polarised, 5 steps): 14 to 15 s each on 16 vCPUs (AMD EPYC).", "Our DFT code, r²SCAN single point with band energies (10 atoms, 294 k-points, bands at 148 k-points): 8 s on 16 vCPUs (AMD EPYC).", "Our DFT code, r²SCAN single point with density of states (10 atoms, 128 k-points, 1,024-point k-mesh for the density of states): 17 s on 4 vCPUs (AMD EPYC).", "Our DFT code, r²SCAN+SOC single point with density of states (10 atoms, 128 k-points, 1,024-point k-mesh for the density of states): 22 s on 16 vCPUs (AMD EPYC).", "Together these used 38 vCPU-minutes."]}}